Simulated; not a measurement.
{"formula": "Eu3Fe5O12", "space_group": "Ia-3d", "property": "the elastic constants, and the bulk, shear and Young's moduli, in a hybrid", "method": {"name": "small strains in a hybrid, starting from the crystal as relaxed in r²SCAN0", "program": "dft", "run_in": "r²SCAN0", "as_run": ["The DFT code strained the relaxed crystal in r²SCAN0. Its stresses aren't corrected for its coarse k-mesh, since we make no such correction for a magnetic insulator."], "in_general": "The crystal is strained slightly along each independent direction, in the hybrid that relaxed it and its own magnetic order. Each cell's atoms are relaxed on a coarse k-mesh, and r²SCAN's change of stress on a fine one corrects for that, except in a magnetic or correlated insulator, or where a strain nearly closes r²SCAN's gap. The moduli are Hill's means at 0 K. The DFT code relaxes the crystal and each strained cell's atoms, and gives the stresses. Our own scripts combine them and fit the constants."}, "notes": ["The DFT code strained the relaxed crystal in r²SCAN0. Its stresses aren't corrected for its coarse k-mesh, since we make no such correction for a magnetic insulator."], "structure": {"cell": {"a": 12.445}, "sites": [["Eu", "24c", 0.125, 0, 0.25], ["Fe", "16a", 0, 0, 0], ["Fe", "24d", 0.375, 0, 0.25], ["O", "96h", 0.0281, 0.0544, 0.6499]], "relaxed_in": "r²SCAN0", "starting_structure": "a measured one from the Crystallography Open Database"}, "values": {"bulk_modulus_in_GPa": 171, "shear_modulus_in_GPa": 82, "Young's_modulus_in_GPa": 213}, "notes_on_the_results": {"notes": ["Elastic constants in GPa (atoms relaxed under strains of about 1%): C₁₁ = 287, C₁₂ = 114, C₄₄ = 79.8.", "A polycrystal, by Hill's mean: bulk modulus 171 GPa, shear modulus 82.4 GPa, Young's modulus 213 GPa, Poisson's ratio 0.29."]}, "run_times": {"this_calculation": ["r²SCAN0 relaxation in a fixed cell for the elastic constants, 3 runs (80 atoms, 2×2×2 k-mesh, spin-polarised): from 5.8 min (3 steps) to 11 min (5 steps) on 32 vCPUs, summing to 26 min."]}}